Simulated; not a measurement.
{"formula": "GeSb2Te4", "space_group": "R3m", "property": "point defect", "of": {"defect": "Ge vacancy"}, "method": {"name": "r²SCAN+rVV10 supercell at one k-point, searched from several starting structures in PBEsol, corrected for its size, and set against HSE06's band edges", "program": "VASP 6.6.1, with our DFT code for the band edges and the permittivity, and pydefect 0.10.1 for the correction", "known_error": "This sort of defect wasn't checked systematically, but donors' levels deeper than 0.1 eV were 0.4 eV from measured ones on average, and anion vacancies' 0.6 eV; formation energies were 0.5 eV off for Schottky and Frenkel pairs, nearly all in halides, and a like calculation of neutral oxygen vacancies was 0.8 eV off."}, "notes": ["At a charge of 0 or above, the vacancy's holes can bond the anions around it in many ways. So further starting structures brought those anions together, or moved one towards the empty site. The most promising new structures, if any, were also relaxed in r²SCAN+rVV10, and count where it finds them clearly lower. A still lower one isn't ruled out.", "The remaining notes are on the crystal's structure and ground state.", "Without spin–orbit coupling, a narrow gap in r²SCAN+rVV10 of a compound of Sb, Te, Hg or Tl can be too wide as well as too narrow.", "With spin–orbit coupling a gap in r²SCAN+rVV10 is usually too narrow, so it needn't be nearer the real one than the gap without."], "caution": "Some of these results are doubtful; see the notes after them.", "structure": {"cell": {"a": 4.223, "c": 42.779}, "sites": [["Ge", "3a", 0, 0, 0], ["Sb", "3a", 0, 0, 0.2422], ["Sb", "3a", 0, 0, 0.4816], ["Te", "3a", 0, 0, 0.1081], ["Te", "3a", 0, 0, 0.3663], ["Te", "3a", 0, 0, 0.6164], ["Te", "3a", 0, 0, 0.8624]], "relaxed_in": "r²SCAN+rVV10", "starting_structure": "a calculated one from the Materials Project"}, "values": {"host_band_gap_eV": 0.4, "stable_charges": [0, -1, -2], "further_charges_may_be_stable": true, "transition_levels": [{"charges": "0/-1", "above_valence_band_eV": 0.0, "below_conduction_band_eV": 0.4, "kind": "shallow acceptor"}, {"charges": "-1/-2", "above_valence_band_eV": 0.0, "below_conduction_band_eV": 0.4, "kind": "shallow acceptor"}], "formation_energy_with_fermi_level_at_valence_band_top_eV": {"0": 0.47, "-1": 0.47, "-2": 0.47}, "formation_energy_with_fermi_level_in_mid_gap_eV": 0.07, "growth_for_these_energies": {"favours_the_defect": "most", "chemical_potentials_from_elements_at_0_K_eV": {"Ge": 0.0}, "in_equilibrium_with": ["the phases into which the crystal would decompose, in its place", "elemental Ge"]}}, "ground_state": {"method": "r²SCAN+rVV10", "program": "our DFT code", "energy_above_hull_meV_per_atom": 17, "magnetic_order": "none"}, "notes_on_the_results": {"notes": ["Charges from +2 to −2 were calculated, in a supercell of 49 atoms whose images lie 11.2 Å apart. There, at one mean-value k-point, away from Γ, VASP relaxed 32 defect structures with PBEsol, and then, with r²SCAN+rVV10, the best at each charge that the defect held. A relaxation stops, often at its first step in the second functional, once it is predicted to gain under 4 meV more in the first or 8 meV in the second, and that gain is counted. One that runs out of steps may have up to 50 meV left. The size correction (after Kumagai and Oba) uses a static permittivity of 23 to 141 by axis, from our DFT code's perturbation theory with r²SCAN. That functional gives this crystal a direct gap of only 0.33 eV, so the permittivity is a rough one, from a coarse k-mesh that avoids the points of high symmetry.", "Aligned by the mean electrostatic potential, HSE06's valence-band top lies 0.06 eV below r²SCAN+rVV10's, and its conduction-band bottom 0.08 eV above r²SCAN+rVV10's, whose gap is 0.26 eV with the supercell's settings. Spin–orbit coupling is left out, and may narrow that gap by up to a few tenths of an eV. Unless it is said below, a deep level stays put while those edges move, so its depth changes by that edge's shift.", "The level (0/−1) is shallow: no deeper state of its hole was found by a search that began in PBEsol, and a hydrogen-like model with a calculated band mass of 0.25 free-electron masses binds it by under 0.01 eV. The level (−1/−2) is shallow: no deeper state of its hole was found by a search that began in PBEsol, and a hydrogen-like model with a calculated band mass of 0.25 free-electron masses binds it by under 0.01 eV.", "At a charge of −2, its 6 nearest Te (at first 2.82 to 3.25 Å away) move by up to 0.3 Å outwards and 0.1 Å inwards.", "These energies put the crystal 17 meV per atom above its competing phases of other formulas, which is within the functional's error, so it is taken as level with them, which narrows the chemical potentials' range or fixes them.", "With the Fermi level at the valence-band top, Sb on Ge's site and a distant vacancy of Sb together cost 1.1 eV less, so there this vacancy may turn into such a pair.", "With the Fermi level at the valence-band top, the formation energy is 1.31 eV at a charge of +2. By these runs that charge is never stable, and in a larger cell the defect may not keep it.", "With the Fermi level less than 0.17 eV below the conduction-band bottom its energy is below zero, so it would form until it had pushed the Fermi level back.", "The remaining notes are on the crystal's structure and ground state.", "The crystal's relaxation moved far from the starting structure.", "Another structure of this formula, one from Alexandria in space group R-3m, lies 9 meV per atom below the crystal."]}, "run_times": {"this_property": ["Our DFT code, r²SCAN single point, 2 runs (7 atoms): 5 s (49 k-points) and 11 s (196 k-points) on 4 vCPUs (AMD EPYC).", "Our DFT code, r²SCAN single point with band energies, 7 runs (7 atoms): from 9 s (100 k-points, bands at 4 k-points) to 18 s (121 k-points, bands at 88 k-points) on 4 vCPUs (AMD EPYC), summing to 84 s.", "Our DFT code, HSE06 single point with band energies, 2 runs (7 atoms, 100 k-points): 30 min (bands at 3 k-points) and 34 min (bands at 5 k-points) on 16 vCPUs (AMD EPYC).", "Our DFT code, r²SCAN DFPT permittivity and Born charges with their ground state (7 atoms, 49 k-points): 7.0 min on 4 vCPUs (AMD EPYC).", "Our DFT code, r²SCAN DFPT Γ-point phonons with their ground state (7 atoms, 49 k-points): 7.3 min on 16 vCPUs (AMD EPYC).", "pydefect, finite-size charge corrections, 24 runs: 2 to 3 s each on 4 vCPUs, summing to 61 s.", "Its runs, timed or not, include those on the perfect crystal, and any on an element, but not those behind its hull of competing phases."]}}